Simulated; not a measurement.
{"formula": "SrCrF4", "space_group": "I4/mcm", "property": "magnetic ground state among collinear orders", "method": {"name": "r²SCAN+U (U = 1 eV on Cr)", "program": "dft", "known_error": "On oxides and halides with a U in our tests, it told rightly whether a magnet has a net moment or is an antiferromagnet in 158 of 184, missed measured ordered moments by 0.3 μB on average, and gave an order to 10 of 11 that really have none. Its competing phases and elements may have used one too. Put on one zero, their energies agreed within 0.13 meV per atom in nine of ten, but about one magnetic run in fifty ended in another state."}, "notes": ["The moments are spins alone, and a site's is that within a sphere whose radius is about 0.4 of its atom's shortest bond.", "In our tests on five chlorides and bromides, the gap in r²SCAN with a U was up to 1.5 eV too narrow. We have tested no fluoride, whose gap may be several eV too narrow.", "With a U, an order of the d orbitals can distort a crystal far more than it really does."], "caution": "Some of these results are doubtful; see the notes after them.", "structure": {"cell": {"a": 5.688, "c": 10.878}, "sites": [["Sr", "4a", 0, 0, 0.25], ["Cr", "4d", 0, 0.5, 0.5], ["F", "16l", 0.176, 0.676, 0.126]], "relaxed_in": "r²SCAN+U (U = 1 eV on Cr)", "starting_structure": "a calculated one from the Materials Project"}, "values": {"magnetic_order": "ferromagnetic", "kind_of_order_is_decided_in_this_method": false, "net_moment_μB_per_formula_unit": 4.0, "magnetisation_T": 0.53, "site_moments_μB": {"Cr": 3.07}, "list_of_orders": [{"order": "parallel spins", "energy_meV_per_magnetic_atom": 0}, {"order": "spins opposed in none of the Cr–Cr pairs at 4.02 Å, all at 5.44 Å and none at 5.69 Å", "energy_meV_per_magnetic_atom": 0.1}, {"order": "spins opposed in half of the Cr–Cr pairs at 4.02 Å, none at 5.44 Å and half at 5.69 Å", "energy_meV_per_magnetic_atom": 1.0}, {"order": "spins opposed in half of the Cr–Cr pairs at 4.02 Å, half at 5.44 Å and half at 5.69 Å", "energy_meV_per_magnetic_atom": 1.0}, {"order": "spins opposed in all of the Cr–Cr pairs at 4.02 Å, none at 5.44 Å and none at 5.69 Å", "energy_meV_per_magnetic_atom": 2.0}]}, "ground_state": {"method": "r²SCAN+U", "program": "dft", "energy_above_hull_meV_per_atom": 0}, "notes_on_the_results": {"notes": ["By their coarse meshes of k-points, the list's energies can be several meV off.", "The crystal's relaxation moved far from the starting structure.", "Learned potentials relaxed some other structures of this formula and put them higher, and DFT didn't calculate them, so one may still be lower.", "The lowest calculated mixture of competing phases rests on the fitted energy of Cr, with which that metal's compounds are usually off by 0.1 eV for each of its atoms, and seldom by over 0.3. Alloys and other metal-rich compounds of Cr are left out in r²SCAN+U, and one of them might lower the mixture.", "The magnetic order is undecided, since the lowest states are too close to rank with confidence. One of them has opposed spins and no net moment, and the values are for another.", "This is the lowest state found from eight collinear starts. The list's distances and energies, per Cr, are from rougher runs with fewer k-points, on the structure relaxed from parallel spins. With the full k-points, and relaxed only where that promised a gain, the best other state lies 0.1 meV per Cr higher. The gap depends on the order: in r²SCAN+U and on the same k-points, another state, with opposed spins and no net moment, has a gap that is 0.18 eV wider. In the rougher runs, an opposed order at +2.0 meV per Cr has a gap in r²SCAN+U that is 0.26 eV wider than parallel spins'. The list leaves out further states, from +1.0 up.", "The electrons with a U may settle in several states, and this is the lowest that a search found in this cell. The orbitals with a U have less symmetry than the starting structure, and the atoms were free to follow. A run that starts from free atoms' orbitals, with high parallel spins, ends instead in a metal. That lies 52 meV per atom above the lowest state that a search of the orbitals finds, with both on a starting guess that a learned potential had relaxed and DFT hadn't."]}}